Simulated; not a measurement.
{"property": "adsorption energy", "adsorbate": "SiMe3(NMe2)", "adsorbate_name": "(dimethylamino)trimethylsilane", "adsorbate_formula": "C5H15NSi", "surface": "bare amorphous HfO₂", "series": ["Adsorption of SiMe3(NMe2) on bare HfO₂, changing its form and face", "Adsorption of SiMe3(NMe2) on amorphous HfO₂, changing how the surface is ended"], "definition": "The energy of the slab with one adsorbate, less those of the relaxed clean slab and the free adsorbate, so that a negative one means binding. It has no zero-point, thermal or spin–orbit term.", "method": "Plane-wave PAW DFT, with a dipole correction and Gaussian smearing of 0.01 eV, extrapolated to none. r²SCAN+rVV10 relaxed the slabs at a cutoff of 570 eV with the Γ point. rev-vdW-DF2, RPBE-D3, HSE06-D3 and ωB97M-V are self-consistent single points on those structures, at 510 eV (570 for ωB97M-V). D3 is the dftd3 library's, with zero damping for RPBE and Becke–Johnson damping for HSE06. The free adsorbate is in a box, at Γ, relaxed from a conformer that the learned potential OrbMol chose. The DFT code's cutoffs are the middle of a smooth edge, and its single points have its search for lower electronic states. The slab's runs have no spin, and that with the adsorbate was tested for a magnetic state.", "slab": "The slab was cut from a glass that the learned potential PET-MAD-S 1.6 quenched from the melt, and that r²SCAN+rVV10 relaxed to zero stress. Its lower part is held, and carries three split water molecules. That potential placed the water, and annealed the slab, and r²SCAN+rVV10 then chose among several forms. Its cell has 59 O, 28 Hf and 6 H, and one adsorbate on one side, which is 0.84 per nm².", "search": "The learned potential PET-MAD with D3 and another learned potential proposed poses from 240 starts and 48 further moves. DFT took a few steps in 10 trials, and went on to relax 4. The search was for the whole molecule, and didn't look for its reactions, whose products may lie much lower. Starts were put in contact, so a barrier may lie between the gas and a structure here.", "known_errors": "Against 25 measured energies of small molecules on bare MgO, TiO₂ and ZnO, r²SCAN+rVV10 passed our check. It missed them by 0.12 eV on average (20% of their mean), always binding too strongly, and changes between like cases by 0.08 eV (23%). The other methods' errors in the energies were 9% in rev-vdW-DF2, 17% in RPBE-D3, 24% in HSE06-D3 and 19% in ωB97M-V. None of those adsorbates had Si, so this case counts as unchecked. In 76 adsorptions of molecules on silicon and, less often, its oxide and nitride, mostly weak ones, the mean differences from our values corrected to CCSD(T) were 8% (0.05 eV) for r²SCAN+rVV10, 10% for rev-vdW-DF2, 12% for ωB97M-V, 15% for RPBE-D3 and 17% for HSE06-D3. In 70 random cases, two searches that were at least as thorough as this one differed by over 0.05 eV in five (by up to 1.2 eV, or about 50%), and in a sixth only one of them found a minimum with the molecule whole. So a lower structure is missed in a few per cent or more. In 25 cases, 1.3 to 2 times the area moved the energy by 0.02 eV on average (1%), and 0.19 at most. In 27 cases on nine crystalline faces, a slab half as thick again moved it by 0.01 eV on average (1%) and 0.08 at most, but on rutile TiO₂(110) the thickness moved it by up to 0.3 eV (12%). ", "notes": ["This is one patch of 1.2 nm² of one glass, whose sites differ from each other and from other patches'."], "adsorption_energy_eV": {"r²SCAN+rVV10": -1.8, "rev-vdW-DF2": -1.54, "RPBE-D3": -1.56, "HSE06-D3": -1.94, "ωB97M-V": -1.91}, "agreement": "The 5 functionals agree on the sign. They span 0.40 eV, or 22% of r²SCAN+rVV10's value.", "log10_of_the_desorption_rate_per_s": {"about": "Only an estimate, which takes the binding energy for the barrier. Its prefactor of 1e16 per second is assumed, and could be off by two or three powers of ten. Each 0.1 eV of error in the energy is about another, and r²SCAN+rVV10 mostly binds too strongly, so the true rate is probably higher, and may lie outside the range. A reaction may come first.", "150 °C": {"r²SCAN+rVV10": -5, "range_over_the_functionals": [-7, -2]}, "300 °C": {"r²SCAN+rVV10": 0, "range_over_the_functionals": [-1, 2]}}, "in_r²SCAN+rVV10": {"geometry": {"about": "A bond here is a distance within 0.4 Å of the sum of two covalent radii, or 0.3 Å with H.", "binding": "Its N is bonded to 1 Hf of the surface.", "bonds_to_the_surface": {"adsorbate N (which had bonds to 2 C and 1 Si) to surface Hf (which had bonds to 5 O)": {"ang": [2.37], "bond_index_ICOBI": [0.41]}}, "height_of_its_lowest_C_over_the_outermost_O_ang": 0.67, "its_most_changed_bonds_free_and_adsorbed_ang": {"Si–N": [[1.735, 1.843]], "C–N": [[1.449, 1.493], [1.449, 1.488]], "Si–C": [[1.877, 1.861], [1.869, 1.856], [1.869, 1.877]]}, "angles_free_and_adsorbed_deg": {"at its bonded N": [[111.6, 120.0, 120.1], [106.4, 108.1, 110.7]]}, "largest_move_in_the_slab_but_for_H_ang": {"Hf": 0.17}, "shortest_distance_to_its_periodic_images_ang": 5.77}, "parts_of_the_energy_eV": {"straining_the_slab": 0.34, "straining_the_adsorbate": 0.38, "between_its_periodic_images_without_the_slab": 0.0, "joining_the_two_in_those_shapes": -2.52}, "rVV10's_term_within_the_whole_eV": -0.58, "bader_charges_e": {"net_on_the_adsorbate's_atoms": 0.08, "at_its_closest_bonds_before_and_after": {"adsorbate N (which had bonds to 2 C and 1 Si)": [-1.51, -1.46], "surface Hf (which had bonds to 5 O)": [2.67, 2.69]}}, "dipole_of_the_free_adsorbate_debye": 0.21, "shift_of_the_vacuum_level_on_adsorption_eV": -0.83, "other_relaxed_structures": [{"binding": "Its N is bonded to 1 Hf of the surface.", "closest_bonds": ["adsorbate N (which had bonds to 2 C and 1 Si) to surface Hf (which had bonds to 5 O), 2.42 Å"], "energy_from_the_same_zero_eV": -1.74}, {"binding": "Its N is bonded to 1 Hf of the surface; its Si is bonded to 1 O of the surface; 1 of its C is bonded to 1 Hf of the surface.", "closest_bonds": ["adsorbate N (which had bonds to 2 C and 1 Si) to surface Hf (which had bonds to 5 O), 2.35 Å", "adsorbate Si (which had bonds to 3 C and 1 N) to surface O (which had bonds to 2 Hf), 1.93 Å"], "energy_from_the_same_zero_eV": -1.18}], "structure": {"about": "In Å, from the slab's nearest atom, with z along the outward normal.", "cell_ang": [[11.045, 0.0, 0.0], [-0.301, 10.819, 0.0], [0.0, 0.0, 32.0]], "adsorbate": ["Si -1.99 -2.98 2.28", "C -1.30 -3.15 4.02", "H -0.32 -2.70 4.14", "H -1.98 -2.61 4.69", "H -1.25 -4.18 4.38", "C -2.27 -1.16 2.00", "H -1.39 -0.64 1.62", "H -2.54 -0.72 2.97", "H -3.08 -0.98 1.30", "C -3.56 -3.96 2.16", "H -3.95 -3.99 1.14", "H -4.32 -3.47 2.78", "H -3.46 -4.98 2.52", "C 0.52 -2.99 1.14", "N -0.76 -3.76 1.15", "C -0.48 -5.11 1.72", "H 0.34 -1.97 0.82", "H 1.24 -3.48 0.48", "H 0.97 -2.97 2.14", "H -1.40 -5.70 1.75", "H -0.06 -5.03 2.72", "H 0.23 -5.65 1.10"], "nearest_atoms_of_the_slab": ["O 0.00 0.00 0.00", "O -4.59 -3.87 -1.02", "O 0.29 -5.36 -1.25", "Hf -1.10 -3.85 -1.19", "O 1.39 -7.76 0.47", "O 3.13 -4.91 -0.30", "O -2.12 -2.08 -0.78", "O -2.22 -5.71 -0.80", "Hf 1.98 -6.48 -0.91", "O -4.47 -0.20 -1.21", "Hf -0.77 -0.50 -1.79", "O -0.05 -2.53 -2.35", "Hf -3.89 -2.08 -1.87", "Hf -1.19 -7.34 -1.63", "Hf -3.79 -5.52 -2.07", "Hf 1.51 1.26 -0.36", "Hf -6.60 -4.12 -1.46", "O 3.21 0.31 0.03", "O -1.87 1.45 -1.54", "O 0.69 -7.74 -2.11", "O 1.06 0.45 -2.16"]}}, "orbital_levels_from_the_vacuum_eV": {"about": "A thin slab's edges differ from a thick crystal's, and may be those of either face. An empty level within 1.2 eV of the vacuum is left out.", "r²SCAN+rVV10": {"clean_slab_over_the_whole_zone": {"highest_filled": -7.07, "lowest_empty": -2.8}, "free_adsorbate": {"highest_filled": -4.97}, "with_the_adsorbate_on_the_mesh": {"highest_filled": -6.25, "lowest_empty": -1.88, "shares_of_those_on_the_adsorbate": [0.0, 0.01]}}, "HSE06": {"clean_slab_over_the_whole_zone": {"highest_filled": -7.76, "lowest_empty": -2.43}, "free_adsorbate": {"highest_filled": -5.67}, "with_the_adsorbate_on_the_mesh": {"highest_filled": -6.95, "lowest_empty": -1.49, "shares_of_those_on_the_adsorbate": [0.0, 0.03]}}}, "runs_below": "They are those on the slab with its adsorbate, and any that ran out of memory. The references' had like inputs, and are left out with their warnings. The first steps were stopped after six on purpose, which the DFT code can call a failure.", "run_times": ["relaxations with a learned potential, and not DFT (115 atoms): 46 s on one shared H100.", "search for poses with the learned potential PET-MAD-S 1.6.0 and D3 (115 atoms): 1,142 s on 16 vCPUs (AMD EPYC).", "r²SCAN+rVV10 first steps from several poses in the DFT code, 3 runs (115 atoms): 346 to 564 s each on 8 vCPUs (AMD EPYC).", "r²SCAN+rVV10 relaxation, 4 runs (115 atoms): 57 to 419 s each on 8 vCPUs (AMD EPYC, Intel Xeon).", "r²SCAN+rVV10 single point (115 atoms): 417 s on 8 vCPUs (AMD EPYC).", "run in the DFT code that needed more memory, 3 runs: 259 to 934 s each on 8 vCPUs (AMD EPYC).", "r²SCAN+rVV10 single point, 2 runs (115 atoms): 130 to 166 s each on 16 vCPUs (AMD EPYC, Intel Xeon).", "rev-vdW-DF2 and RPBE single points (115 atoms): 60 s on 8 vCPUs (AMD EPYC).", "HSE06 single point (115 atoms): 679 s on 8 vCPUs (AMD EPYC).", "ωB97M-V single point (115 atoms): 2,396 s on 16 vCPUs (Intel Xeon)."]}